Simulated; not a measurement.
{"formula": "Tl2MoF5", "space_group": "C2/c", "property": "band gap", "method": {"name": "HSE06, without phonons or spin–orbit coupling", "program": "dft", "known_error": "In our one test on a magnet of a 4d or 5d metal HSE06's gap was about 2 eV wider than the measured one, and in 44 magnetic insulators of 3d metals it missed by 0.7 eV on average."}, "notes": ["Spin–orbit coupling, which is left out, may narrow this gap.", "In our tests on 202 insulators with thallium, it took 0.15 eV off the gap in the median, and up to 1.0.", "HSE06's band edges were sought on its k-mesh, at points where the ground state's bands lie at or near their edges, and where its own levels pointed to a narrower gap. So a place that symmetry doesn't fix is usually taken from those bands, and is only rough.", "Excitations within a partly filled d shell can absorb light far below this gap.", "An atomic sphere holds only a third to three quarters of a 4d or 5d ion's spin.", "Coordinates of k are in the reciprocal axes of the conventional cell.", "The remaining notes are on the crystal's structure and ground state.", "The gap in r²SCAN+U may be too narrow, but a U on Mo or W can also open a gap in a crystal that is really a metal.", "r²SCAN+U can choose the wrong magnetic order, or give one to a crystal that really has none."], "structure": {"cell": {"a": 13.718, "b": 6.292, "c": 7.952, "beta": 122.54}, "sites": [["Tl", "8f", 0.1633, 0.4958, 0.4853], ["Mo", "4a", 0, 0, 0], ["F", "4e", 0, 0.8892, 0.25], ["F", "8f", 0.0501, 0.2975, 0.1229], ["F", "8f", 0.1669, 0.1078, 0.6249]], "relaxed_in": "r²SCAN+U (U = 2.7 eV on Mo)", "starting_structure": "a calculated one from the Alexandria database"}, "values": {"band_gap_eV": 2.96, "gap_type": "indirect", "valence_top_at": "zone-boundary point k = (1, 0, −0.5)", "conduction_bottom_at": "near k = (1, 0.33, 0)", "least_direct_gap_eV": 3.02, "least_direct_gap_at": "near k = (0, 0.62, 0.02)", "band_gap_with_spin_orbit_eV": null, "sizes_of_the_largest_moments_within_atomic_spheres_μB": {"Mo": 1.73}}, "ground_state": {"method": "r²SCAN+U", "program": "dft", "energy_above_hull_meV_per_atom": 0, "band_gap_eV": 2.98, "band_gap_with_spin_orbit_eV": 2.82, "magnetic_order": "antiferromagnetic"}, "notes_on_the_results": {"notes": ["HSE06 with spin–orbit coupling isn't set up here for magnets. The change that the coupling makes in r²SCAN+U would leave a gap of 2.80 eV, but what it does to this partly filled shell there needn't hold in HSE06."]}, "run_times": {"this_property": ["HSE06 single point with band energies (16 atoms, 30 k-points, bands at 8 k-points, spin-polarised): 35 s on 16 vCPUs (Intel Xeon 6975P-C).", "PBEsol+U single point (16 atoms, 12 k-points, spin-polarised): 28 s on 4 vCPUs (AMD EPYC 7571).", "HSE06 single point (16 atoms, 30 k-points, spin-polarised): 21 s on 16 vCPUs (AMD EPYC).", "Together these used 17 vCPU-minutes."]}}